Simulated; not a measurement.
{"formula": "RuGe", "space_group": "P2_13", "property": "point defect", "of": {"defect": "Al on Ge's site"}, "method": {"name": "HSE06 supercell at one k-point, with the atoms held where r²SCAN left them after a search in PBEsol, and corrected for its size", "program": "VASP 6.6.1, with our DFT code for the band gap and the permittivities, and pydefect 0.10.1 for the correction", "known_error": "Only two deep acceptors' levels were checked, which were 0.06 and 0.13 eV deeper than measured."}, "notes": ["This method can miss carriers that trap themselves on low-spin Co in its oxides, so it may miss one on Ru here, and a shallow level may in truth be deep.", "Only the nearest neighbours are listed, so longer bonds may be left out.", "A shallow level's depth isn't the hybrid's own, since the model takes its mass and permittivity from the study in r²SCAN.", "The remaining notes are on the crystal's structure and ground state.", "In an intermetallic compound, boride, carbide or silicide of a transition metal, the gap in r²SCAN can be too wide as well as too narrow."], "caution": "Some of these results are doubtful; see the notes after them.", "values": {"host_band_gap_eV": 0.61, "stable_charges": [0, -1], "transition_levels": [{"charges": "0/-1", "above_valence_band_eV": 0.0, "below_conduction_band_eV": 0.61, "kind": "shallow acceptor"}]}, "structure": {"cell": {"a": 4.854}, "sites": [["Ru", "4a", 0.3727, 0.3727, 0.3727], ["Ge", "4a", 0.6639, 0.6639, 0.6639]], "relaxed_in": "r²SCAN", "starting_structure": "a calculated one from the Materials Project"}, "ground_state": {"method": "r²SCAN", "program": "our DFT code", "energy_above_hull_meV_per_atom": 7, "magnetic_order": "none"}, "notes_on_the_results": {"notes": ["Charges from +1 to −1 were calculated, in a supercell of 64 atoms whose images lie 9.7 Å apart. There, at one mean-value k-point, away from Γ, VASP relaxed six defect structures with PBEsol, and then, with r²SCAN, the best at each charge that the defect held. A relaxation stops, often at its first step in the second functional, once it is predicted to gain under 4 meV more in the first or 8 meV in the second, and that gain is counted. One that runs out of steps may have up to 50 meV left. The size correction (after Kumagai and Oba) uses a static permittivity of 54, from our DFT code's perturbation theory with r²SCAN. That functional gives this crystal a direct gap of only 0.29 eV, so the permittivity is a rough one, from a coarse k-mesh that avoids the points of high symmetry.", "VASP then ran HSE06 on two of the defect's structures and on the perfect cell, with the atoms held. Those are the states that were stable in r²SCAN or might become so, and the hybrid hasn't tested any other charge. The valence-band top is the perfect cell's highest level, moved by r²SCAN's step from its k-point to the true top, and the gap of 0.6 eV is HSE06's by our DFT code.", "As the Fermi level rises through the gap, the defect's charge goes from 0 to −1. (0/−1) is shallow: no deeper state of its hole was found, and a hydrogen-like model with a calculated band mass of 1.7 free-electron masses binds it by under 0.01 eV. No positive state was found to be stable in the gap.", "Counting from the valence-band top, the study from r²SCAN's energies, in the same gap, has (0/−1) shallow, under 0.01 eV from the valence-band top by a hydrogen-like model.", "At a charge of −1, it has 7 Ru at 2.48 to 2.79 Å and 6 Ge at 2.98 Å, where Ge had 7 Ru at 2.45 to 2.80 Å and 6 Ge at 3.02 Å.", "In HSE06 some of the charge is in a band at a charge of 0, so that state is left out.", "These further numbers aren't settled. A state at a charge of 0 isn't counted, since some of the charge is in a band. If it is counted, then by HSE06's own states, at 0 and −1, (0/−1) lies 0.12 eV above the valence-band top. The energy of so spread a hole depends on the cell. At its one k-point, the perfect crystal's highest filled level lies 0.09 eV below the valence-band top, and the hole gains up to 0.14 eV by exchange with itself.", "The remaining notes are on the crystal's structure and ground state.", "Learned potentials relaxed some other structures of this formula and put them higher, and DFT didn't calculate them, so one may still be lower."]}, "run_times": {"this_property": ["Our DFT code, r²SCAN single point (8 atoms, 5×5×5 k-mesh): 4 s on 4 vCPUs (AMD EPYC 9R45).", "Our DFT code, HSE06 single point with band energies, 4 runs (8 atoms, 128 k-points): from 33 s (bands at 2 k-points) to 2.5 min (bands at 15 k-points) on 16 vCPUs (AMD EPYC), summing to 7.3 min.", "Our DFT code, r²SCAN single point with band energies (8 atoms, 250 k-points, bands at 4 k-points): 8 s on 4 vCPUs (AMD EPYC).", "Our DFT code, r²SCAN DFPT permittivity and Born charges with their ground state (8 atoms, 5×5×5 k-mesh): 4.9 min on 4 vCPUs (AMD EPYC).", "Our DFT code, r²SCAN DFPT Γ-point phonons with their ground state (8 atoms, 5×5×5 k-mesh): 17 min on 4 vCPUs (AMD EPYC).", "pydefect, finite-size charge corrections, 6 runs: 2 to 3 s each on 4 vCPUs (AMD EPYC), summing to 13 s.", "Its runs, timed or not, include those on the perfect crystal, and the semilocal search for the defect's structures."]}}